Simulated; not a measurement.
{"formula": "HgCdS2", "space_group": "I-42d", "property": "Pockels effect", "method": {"name": "r²SCAN perturbation theory for χ⁽²⁾, the Raman tensors and the Born charges, and r²SCAN+rVV10 finite displacements for the vibrations at Γ, in a clamped cell at 0 K and at low optical frequency", "program": "The DFT code, with our own scripts for combining those by Veithen, Gonze and Ghosez's formula", "known_error": "The error of these figures isn't known, since our tests against measurement counted no such run."}, "notes": ["The values leave out spin–orbit coupling.", "The remaining notes are on the crystal's structure and ground state.", "Without spin–orbit coupling, a narrow gap in r²SCAN+rVV10 of a compound of Sb, Te, Hg or Tl can be too wide as well as too narrow."], "caution": "Some of these results are doubtful; see the notes after them.", "values": {"largest_r_pm_per_V": null, "largest_n3r_pm_per_V": null, "largest_n3r_over_the_permittivity_along_the_field_pm_per_V": null}, "structure": {"cell": {"a": 5.866, "c": 11.767}, "sites": [["Hg", "4a", 0, 0, 0], ["Cd", "4b", 0, 0, 0.5], ["S", "8d", 0.2535, 0.25, 0.125]], "relaxed_in": "r²SCAN+rVV10", "starting_structure": "a calculated one from the Alexandria database"}, "ground_state": {"method": "r²SCAN+rVV10", "program": "dft", "energy_above_hull_meV_per_atom": 26, "magnetic_order": "none"}, "notes_on_the_results": {"notes": ["This run failed a check, so its figures are only in these notes, as calculated, and aren't given as values. In r²SCAN+rVV10 the least direct gap is only 0.62 eV, under our limit of 0.7 eV, below which a response of third order depends strongly on the gap, and may not be converged.", "The electrons' response keeps r²SCAN's own gap, which is about 0.7 eV on its k-mesh, though a mesh can miss the band edges. The cell is clamped, as above its acoustic resonances, so the part that a piezoelectric strain adds is left out.", "r in pm/V, with its electrons' and its ions' parts in brackets, and x, y and z along a, b and c: r₆₃ = −10.1 (−4.17, −5.89), r₄₁ = −8.15 (−4.14, −4.01), and symmetry gives the rest.", "The largest coefficient for any polarisation of the light and direction of the field is 10.4 pm/V, for light polarised at θ = 64° from z and φ = 45° from x, and a field at θ = 38° from z and φ = 45° from x. The clamped permittivity along that field is 14.7.", "Of that coefficient, taken as positive, the electrons give +4.67 pm/V and the ions +5.69. The ions' largest parts come from the vibrations at 37 cm⁻¹ (+2.15 pm/V, with its kinetic energy 50% on Cd and 40% on Hg), 204 cm⁻¹ (+1.50 pm/V, with 82% on S and 12% on Cd) and 205 cm⁻¹ (+1.23 pm/V, with 80% on S and 16% on Cd).", "The electrons' refractive index n at low frequency is 2.698 for light polarised across c and 2.708 along it. A field E changes the refractive index n by −n³rE/2.", "The product n³r reaches 204 pm/V, for about the same light and field as r.", "The ratio of n³r to the clamped permittivity along the field reaches 14.1 pm/V, for light polarised at θ = 58° from z and φ = 45° from x, and a field at θ = 51° from z and φ = 45° from x. There n is 2.701, the clamped permittivity is 14.4, and r is 10.2 pm/V, of which the electrons give +4.78 pm/V and the ions +5.47. The ions' largest parts come from the vibrations at 205 cm⁻¹ (+1.76 pm/V, with its kinetic energy 80% on S and 16% on Cd) and 37 cm⁻¹ (+1.54 pm/V, with 50% on Cd and 40% on Hg)."]}, "run_times": {"this_property": ["r²SCAN DFPT Raman tensors and χ⁽²⁾ with their ground state (8 atoms, 4×4×4 k-mesh, 7×7×7 k-mesh for the density and further k-points of its own for the field's response): 4.2 min on 16 vCPUs (Intel Xeon).", "r²SCAN+rVV10 finite-difference Γ-point phonons with their ground state (8 atoms, 200 k-points): 69 s on 16 vCPUs (Intel Xeon).", "r²SCAN DFPT permittivity and Born charges with their ground state (8 atoms, 200 k-points, further k-points of its own for the field's response): 32 s on 16 vCPUs (AMD EPYC).", "Together these used 94 vCPU-minutes."]}}